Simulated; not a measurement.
{"formula": "Bi2S6O21", "space_group": "P-1", "property": "point defect", "of": {"defect": "O vacancy", "site": ["O", "2i", 0.2681, 0.7153, 0.4406]}, "method": {"name": "DD-RSH-CAM supercell at one k-point, with the atoms held where r²SCAN+rVV10 left them after a search in PBEsol, and corrected for its size", "program": "VASP 6.6.1, with our DFT code for the band gap and the permittivities, and pydefect 0.10.1 for the correction", "known_error": "Seven anion vacancies' levels were 0.2 eV from measured ones on average."}, "notes": ["In our tests on nine oxides of Zn, Cd or main-group metals, DD-RSH-CAM's gap was always wider than the measured one, by 0.7 eV on average. So this gap may be too wide, and levels may lie nearer one edge or both than is given.", "The remaining notes are on the crystal's structure and ground state.", "A crystal with this formula and space group has been made, but this one began from another, predicted structure, and needn't have the same arrangement of atoms.", "Without spin–orbit coupling, a wide gap in r²SCAN+rVV10 of an oxide of Bi is typically within about 10% of the measured edge of absorption.", "With spin–orbit coupling a gap in r²SCAN+rVV10 is usually too narrow, so it needn't be nearer the real one than the gap without."], "caution": "Some of these results are doubtful; see the notes after them.", "values": {"host_band_gap_eV": 8.13, "stable_charges": null, "transition_levels": [{"charges": "+2/0", "above_valence_band_eV": 3.26, "below_conduction_band_eV": 4.87}, {"charges": "0/-2", "above_valence_band_eV": null, "below_conduction_band_eV": null}]}, "structure": {"cell": {"a": 6.54, "b": 10.185, "c": 11.474, "alpha": 91.13, "beta": 97.35, "gamma": 94.39}, "sites": [["Bi", "2i", 0.0906, 0.0944, 0.2668], ["Bi", "2i", 0.3416, 0.4136, 0.7239], ["S", "2i", 0.0838, 0.8098, 0.4493], ["S", "2i", 0.1296, 0.446, 0.2349], ["S", "2i", 0.1658, 0.1698, 0.9296], ["S", "2i", 0.2218, 0.6736, 0.9089], ["S", "2i", 0.4247, 0.0672, 0.7746], ["S", "2i", 0.4673, 0.702, 0.5419], ["O", "2i", 0.0169, 0.5118, 0.6894], ["O", "2i", -0.0118, 0.0975, 0.8615], ["O", "2i", 0.0052, 0.4216, 0.1068], ["O", "2i", 0.029, 0.7978, 0.5672], ["O", "2i", 0.0706, 0.2474, 0.6423], ["O", "2i", 0.166, 0.9414, 0.4234], ["O", "2i", 0.1878, 0.7776, 0.8245], ["O", "2i", 0.1698, 0.165, 0.0545], ["O", "2i", 0.2127, 0.3225, 0.2698], ["O", "2i", 0.2107, 0.302, 0.8885], ["O", "2i", 0.2477, 0.7121, 0.0296], ["O", "2i", 0.2681, 0.7153, 0.4406], ["O", "2i", 0.2396, 0.0076, 0.7032], ["O", "2i", 0.2905, 0.5474, 0.2191], ["O", "2i", 0.3686, 0.5831, 0.8756], ["O", "2i", 0.381, 0.6272, 0.6325], ["O", "2i", 0.4115, 0.0191, 0.2044], ["O", "2i", 0.364, 0.0869, 0.9072], ["O", "2i", 0.4058, 0.3741, 0.5253], ["O", "2i", 0.4472, 0.1668, 0.4233], ["O", "2i", 0.5107, 0.803, 0.2637]], "relaxed_in": "r²SCAN+rVV10", "starting_structure": "a calculated one from the Alexandria database"}, "ground_state": {"method": "r²SCAN+rVV10", "program": "our DFT code", "energy_above_hull_meV_per_atom": 0, "magnetic_order": "none"}, "notes_on_the_results": {"notes": ["Charges from +2 to −2 were calculated, in a supercell of 116 atoms whose images lie 11.7 Å apart. There, at one mean-value k-point, away from Γ, VASP relaxed 15 defect structures with PBEsol, and then, with r²SCAN+rVV10, the best at each charge that the defect held. A relaxation stops, often at its first step in the second functional, once it is predicted to gain under 4 meV more in the first or 8 meV in the second, and that gain is counted. One that runs out of steps may have up to 50 meV left. The size correction (after Kumagai and Oba) uses a static permittivity of 10.0 to 16.1 by axis. Of two sites it is on the one that is lowest at a charge of +2, by 1.12 eV in PBEsol. Its other charges were started only there, and on another site its levels may differ. Of the 21 sites that O has, only three were calculated.", "VASP then ran DD-RSH-CAM on five of the defect's structures and on the perfect cell, with the atoms held. Those are the states that were stable in r²SCAN or might become so, and the hybrid hasn't tested any other charge. The valence-band top is the perfect cell's highest level, moved by r²SCAN's step from its k-point to the true top, and the gap of 8.1 eV is DD-RSH-CAM's by our DFT code. These values leave out spin–orbit coupling, which narrows the ground state's gap by 1.12 eV. DD-RSH-CAM's share of exact exchange falls from 100% at short range to 33% at long range, which is the inverse of the crystal's electronic permittivity, and is half way between at 0.4 Å.", "The study in r²SCAN has these doubts. At a charge of −2, but for the move of the conduction-band bottom to HSE06's, electrons are bound hardly more deeply than in the perfect crystal, if at all, and may lie on the host. So that charge isn't counted. Whether a charge more negative than 0 is stable isn't known, since that turns on an energy that this method can't give. The hybrid ran only on its structures, so a level beside a charge of −2 isn't settled here either.", "As the Fermi level rises through the gap, the defect's charge seems to go from +2 to 0, then −2. (+2/0) lies 3.26 eV above the valence-band top and 4.87 eV below the conduction-band bottom. It takes more than one electron at once (negative U), and there the charge +1 lies 0.49 eV higher. (0/−2) isn't settled, and came out 5.48 eV above the valence-band top and 2.65 eV below the conduction-band bottom. It takes more than one electron at once (negative U), and there the charge −1 lies 0.70 eV higher.", "Counting from the valence-band top, the study from r²SCAN+rVV10's energies, in HSE06's gap of 6.0 eV, has (+2/0) at 1.82 eV; (0/−2) at 3.69 eV. That puts (+2/0) 4.20 eV and (0/−2) 2.33 eV below HSE06's conduction-band bottom. Not all of that study's levels are settled.", "At a charge of +2, its 2 nearest S (at first 1.61 to 1.65 Å away) move by 0.3 to 0.9 Å outwards. At a charge of 0, its 2 nearest S (at first 1.61 to 1.65 Å away) move about 0.25 Å inwards. At a charge of −2, its 2 nearest S (at first 1.61 to 1.65 Å away) move by up to 0.1 Å outwards and 0.1 Å inwards.", "At a charge of −2, DD-RSH-CAM leaves a force of 2.3 eV/Å, net of any in the perfect cell, on an atom, so that state might gain up to some tenths of an eV by relaxing.", "It didn't settle on every site, so a lower one may have been missed.", "The remaining notes are on the crystal's structure and ground state.", "The crystal's relaxation moved far from the starting structure.", "The crystal's strongest bonds, judged by their lengths, formed layers before its relaxation, and now form a three-dimensional network.", "The ground state's band edges weren't searched for again with spin–orbit coupling, so its gap with that may be too wide."]}, "run_times": {"this_property": ["Our DFT code, r²SCAN DFPT permittivity and Born charges with their ground state (58 atoms, 16 k-points, further k-points of its own for the field's response): 54 s on 16 vCPUs (AMD EPYC).", "Our DFT code, RPA@r²SCAN dielectric matrix at one q-point with its ground state (58 atoms, 2 k-points, 3,151 empty bands, 100 eV screening cutoff): 6.3 min on 16 vCPUs (Intel Xeon).", "Our DFT code, DD-RSH-CAM single point (58 atoms, 8 k-points): 5.4 min on 32 vCPUs (Intel Xeon).", "Our DFT code, DD-RSH-CAM's screened stand-in single point with band energies (58 atoms, 8 k-points, bands at 1 k-point): 5.8 min on 32 vCPUs (Intel Xeon).", "Our DFT code, r²SCAN single point, 2 runs (58 atoms): 14 s (16 k-points) and 39 s (60 k-points) on 16 vCPUs (AMD EPYC).", "Our DFT code, r²SCAN single point with band energies, 2 runs (58 atoms, 16 k-points): 20 s (bands at 14 k-points) and 51 s (bands at 63 k-points) on 16 vCPUs (AMD EPYC).", "Our DFT code, HSE06 single point with band energies (58 atoms, 8 k-points, bands at 1 k-point): 5.6 min on 32 vCPUs (AMD EPYC).", "Our DFT code, r²SCAN single point with band energies (58 atoms, 32 k-points, bands at 4 k-points): 27 s on 16 vCPUs (AMD EPYC).", "Our DFT code, r²SCAN DFPT Γ-point phonons, permittivity and Born charges with their ground state (58 atoms, 16 k-points, further k-points of its own for the field's response): 5.2 min on 16 vCPUs (AMD EPYC).", "pydefect, finite-size charge corrections, 19 runs: 2 to 4 s each on 4 vCPUs, summing to 47 s.", "Its runs, timed or not, include those on the perfect crystal, and the semilocal search for the defect's structures."]}}